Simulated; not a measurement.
{"formula": "Ba5Ta4O15", "space_group": "P-3m1", "property": "the gap in a hybrid that is tuned to an exact condition in this crystal", "method": {"name": "an optimally tuned hybrid, starting from the crystal as relaxed in r²SCAN", "program": "Our DFT code; Quantum ESPRESSO 7.5 and the patched development version 8.0dev_s227 for the tuning; Wannier90 4.0.3", "run_in": "an optimally tuned hybrid with spin–orbit coupling", "in_general": "It is a PBE-based variant of Wing et al.'s hybrid (arXiv:2012.03278). Exact exchange has a share 1/ε∞ at long range. At short range it is tuned until removing an electron from a valence Wannier function costs its level's depth. Elements beyond Ni bring spin–orbit coupling. On 16 simple solids' measured cells, ours missed measured gaps by 0.13 eV on average, 0.4 at worst, allowing for omitted zero-point motion. Quantum ESPRESSO gives the energies, Wannier90 the function, pydefect the images' term and our DFT code the bands. Our own scripts find the share and the function's level and spread, and take spin–orbit coupling and off-mesh edges from a simpler hybrid.", "caveats": ["With r²SCAN's permittivity in place of a hybrid's, this version's gaps lay 0.1 eV under the published method's on average in 16 solids, and 0.3 eV under at most."]}, "notes": ["The crystal as relaxed in r²SCAN was calculated, with no atom moved, in a hybrid based on PBE whose share of exact exchange changes smoothly with the distance between electrons, from one value to another, and is half-way at 1.3 Å. That distance, set by a range parameter of 0.2 per bohr, is held fixed. Quantum ESPRESSO and Wannier90 tuned the share, and our DFT code gave the bands.", "The share at short range was tuned on a Wannier function of the topmost isolated valence bands (45 per formula unit), the one whose mean level was highest in a first trial. Its centre is at O, and its spread is 1.44 Å².", "None of the solids behind this hybrid's stated error has an element beyond Ba, so its error here may be larger."], "structure": {"cell": {"a": 5.8, "c": 11.85}, "sites": [["Ba", "1a", 0, 0, 0], ["Ba", "2d", "1/3", "2/3", 0.2114], ["Ba", "2d", "1/3", "2/3", 0.5681], ["Ta", "2c", 0, 0, 0.3137], ["Ta", "2d", "1/3", "2/3", 0.8962], ["O", "3e", 0.5, 0, 0], ["O", "6i", 0.1633, 0.8367, 0.3859], ["O", "6i", 0.1689, 0.8311, 0.8093]], "relaxed_in": "r²SCAN", "starting_structure": "a measured one from the Crystallography Open Database"}, "values": {"band_gap_by_the_optimally_tuned_hybrid_in_eV": 5.11, "excess_of_the_least_direct_gap_over_the_band_gap_by_the_optimally_tuned_hybrid_in_eV": 0.01, "tuned_share_of_exact_exchange_at_short_range_in_%": 25.1, "spread_of_the_Wannier_function_that_it's_tuned_on_in_Å²": 1.44}, "notes_on_the_results": {"notes": ["At long range the share is 22.8%, the inverse of the electronic permittivity, which by perturbation theory in r²SCAN is 4.39, the mean of the principal values 4.09, 4.55 and 4.55.", "In exact theory, taking an electron out of the highest filled level costs just that level's depth. A solid's bands are too spread out to show whether a hybrid obeys this, so it is asked of the function. In a cell of 72 atoms, with 0.45 eV added for the hole's periodic images, taking the electron out cost 0.04 eV more than the depth at a share of 24%, and 0.15 eV less than the depth at a share of 29%. A straight line through those gives the tuned share, 25.1%. An error of a tenth in the images' term would move that by 1.2 points.", "Band gap in the tuned hybrid, with spin–orbit coupling: 5.11 eV, indirect, from A to Γ. At their nearest, the two edges' k-points lie 0.27 Å⁻¹ apart. The least direct gap is 5.12 eV, at A. Without the coupling the band gap is 5.20 eV. The change that the coupling makes was found on a coarser k-mesh."]}, "run_times": {"this_calculation": ["Our DFT code, r²SCAN DFPT permittivity and Born charges with their ground state (24 atoms, 36 k-points, further k-points of its own for the field's response): 17 s on 16 vCPUs (AMD EPYC).", "pydefect, image-charge correction: 2 s on 4 vCPUs (AMD EPYC).", "Our DFT code, PBE-based global hybrid single point with band energies, 2 runs (24 atoms): 67 s (18 k-points, bands at 2 k-points) and 96 s (36 k-points, bands at 3 k-points) on 16 vCPUs.", "Our DFT code, range-separated hybrid single point, 2 runs (24 atoms): 19 s (18 k-points) and 39 s (36 k-points) on 16 vCPUs (AMD EPYC).", "Our DFT code, PBE-based global hybrid+SOC single point (24 atoms, 18 k-points): 4.0 min on 16 vCPUs (AMD EPYC)."]}}